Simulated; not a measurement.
{"formula": "Bi2TeO6", "space_group": "P2_1/c", "property": "point defect", "of": {"defect": "interstitial Te"}, "method": {"name": "HSE06 supercell at one k-point, with the atoms held where r²SCAN left them after a search in PBEsol, and corrected for its size", "program": "VASP 6.6.1, with our DFT code for the band gap and the permittivities, and pydefect 0.10.1 for the correction"}, "notes": ["Charges from +4 to −2 were calculated, in a supercell of 72 atoms whose images lie 10.9 Å apart. There, at one mean-value k-point, away from Γ, VASP relaxed 23 defect structures with PBEsol, and then, with r²SCAN, the best at each charge that the defect held. A relaxation stops, often at its first step in the second functional, once it is predicted to gain under 4 meV more in the first or 8 meV in the second, and that gain is counted. One that runs out of steps may have up to 50 meV left. The size correction (after Kumagai and Oba) uses a static permittivity of 11.3 to 17.4 by axis.", "The remaining notes are on the crystal's structure and ground state.", "With spin–orbit coupling a gap in r²SCAN is usually too narrow, so it needn't be nearer the real one than the gap without."], "caution": "Some of these results are doubtful; see the notes after them.", "values": {"host_band_gap_eV": 4.92, "stable_charges": [4, 2, 1, 0, -2], "further_charges_may_be_stable": true, "transition_levels": [{"charges": "+4/+2", "above_valence_band_eV": 2.18, "below_conduction_band_eV": 2.73}, {"charges": "+2/+1", "above_valence_band_eV": 2.77, "below_conduction_band_eV": 2.14}, {"charges": "+1/0", "above_valence_band_eV": 2.77, "below_conduction_band_eV": 2.14}, {"charges": "0/-2", "above_valence_band_eV": 3.52, "below_conduction_band_eV": 1.4}]}, "structure": {"cell": {"a": 5.453, "b": 6.813, "c": 9.426, "beta": 123.48}, "sites": [["Bi", "4e", 0.2901, 0.1055, 0.7693], ["Te", "2a", 0, 0, 0], ["O", "4e", 0.1354, 0.0913, 0.2248], ["O", "4e", 0.2648, 0.7799, 0.0977], ["O", "4e", 0.3117, 0.1455, 0.0067]], "relaxed_in": "r²SCAN", "starting_structure": "a calculated one from the Open Quantum Materials Database"}, "ground_state": {"method": "r²SCAN", "program": "our DFT code", "energy_above_hull_meV_per_atom": 27, "magnetic_order": "none"}, "notes_on_the_results": {"notes": ["VASP then ran HSE06 on seven of the defect's structures and on the perfect cell, with the atoms held. Those are the states that were stable in r²SCAN or might become so, and the hybrid hasn't tested any other charge. The valence-band top is the perfect cell's highest level, moved by r²SCAN's step from its k-point to the true top, and the gap of 4.9 eV is HSE06's by our DFT code. These values leave out spin–orbit coupling, which narrows the ground state's gap by 0.40 eV.", "As the Fermi level rises through the gap, the defect's charge goes from +4 to +2, then +1, then 0, then −2. (+4/+2) lies 2.18 eV above the valence-band top and 2.73 eV below the conduction-band bottom. It takes more than one electron at once (negative U), and there the charge +3 lies 0.43 eV higher. (+2/+1) lies 2.77 eV above the valence-band top and 2.14 eV below the conduction-band bottom. (+1/0) lies 2.77 eV above the valence-band top and 2.14 eV below the conduction-band bottom. (0/−2) lies 3.52 eV above the valence-band top and 1.40 eV below the conduction-band bottom. It takes more than one electron at once (negative U), and there the charge −1 lies 0.56 eV higher.", "Counting from the valence-band top, the study from r²SCAN's energies, in the same gap, has (+4/+2) at 2.14 eV; (+2/+1) at 2.67 eV; (+1/0) at 2.89 eV; (0/−2) at 3.50 eV.", "At a charge of +4, it has 3 O at 1.92 Å, and one Bi atom has moved 3.7 Å away from it. At a charge of +2, it has 3 O at 2.10 to 2.25 Å, and one O atom has moved 0.8 Å towards it. At a charge of +1, with one unpaired electron and 73% of the atoms' spin on one Te, it has 2 O at 2.27 Å. At a charge of 0, it has 2 O at 2.13 to 2.53 Å. At a charge of −2, it has 2 O at 2.09 to 2.42 Å, and one O atom has moved 1.0 Å away from it.", "At a charge of +4, HSE06 leaves a force of 0.8 eV/Å, net of any in the perfect cell, on an atom, so that state might gain up to some tenths of an eV by relaxing.", "At a charge of +4 and +2 at least one starting structure didn't settle, or rearranged the whole cell, and is left out. The search stops at a charge of +4, though the defect has more electrons to lose. So a level may be missing where the Fermi level is low.", "Each charge's spin was chosen at a k-point that splits degenerate levels, and in PBEsol unless another came close there, so a higher one may be the true one. Only its likeliest places were calculated, so a lower one may have been missed. At a charge of +4 it has pushed one Bi so far that it may have taken that atom's site, and left that atom as the interstitial. The two may then cost less apart. Only the nearest neighbours are listed, so longer bonds may be left out.", "The charge +1 is stable by only 0.01 eV, which is within this method's error, so it may not be stable at all. In such a compound of Bi, HSE06's gap may be too wide as well as too narrow, and the levels' depths err with it.", "The remaining notes are on the crystal's structure and ground state.", "The crystal's relaxation moved far from the starting structure.", "The crystal lies 27 meV per atom above another structure of this formula, one from our own calculations in space group P2_1/c too but with its atoms arranged differently.", "Another structure of this formula, one from the Materials Project in space group Cmce, lies 19 meV per atom below the crystal.", "Without spin–orbit coupling, a wide gap in r²SCAN of an oxide of Bi is typically within about 10% of the measured edge of absorption."], "on_the_method": {"known_error": "This sort of defect wasn't checked systematically, but donors' levels deeper than 0.1 eV were 0.3 eV from measured ones on average, and anion vacancies' 0.5 eV."}}, "run_times": {"this_property": ["Our DFT code, r²SCAN single point (18 atoms, 36 k-points): 10 s on 4 vCPUs (AMD EPYC).", "Our DFT code, HSE06 single point with band energies (18 atoms, 24 k-points, bands at 3 k-points): 87 s on 16 vCPUs (AMD EPYC).", "Our DFT code, r²SCAN single point with band energies (18 atoms, 72 k-points, bands at 4 k-points): 21 s on 4 vCPUs (AMD EPYC).", "Our DFT code, r²SCAN DFPT Γ-point phonons, permittivity and Born charges with their ground state (18 atoms, 36 k-points, further k-points of its own for the field's response): 46 s on 16 vCPUs (AMD EPYC).", "pydefect, finite-size charge corrections, 31 runs: 2 to 4 s each on 4 vCPUs (AMD EPYC), summing to 69 s.", "Its runs, timed or not, include those on the perfect crystal, and the semilocal search for the defect's structures."]}}